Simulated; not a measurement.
{"formula": "AgPd(BF4)2", "space_group": "C2/m", "property": "refractive index and optical absorption", "method": {"name": "r²SCAN by independent particles, moved to HSE06's gap, without excitons, local fields, phonons or spin–orbit coupling", "program": "dft", "known_error": "We have no test on magnets, and in our tests on 54 other crystals with direct gaps over 1.2 eV, it missed the refractive index measured below the gap by 3% on average."}, "notes": ["The onsets share the error of HSE06's gap. In our one test on a magnet of a 4d or 5d metal HSE06's gap was about 2 eV wider than the measured one, and in 44 magnetic insulators of 3d metals it missed by 0.7 eV on average.", "Coordinates of k are in the reciprocal axes of the conventional cell.", "The remaining notes are on the crystal's structure and ground state.", "r²SCAN can choose the wrong magnetic order, or give one to a crystal that really has none."], "caution": "Some of these results are doubtful; see the notes after them.", "structure": {"cell": {"a": 9.136, "b": 5.053, "c": 7.444, "beta": 97.87}, "sites": [["Ag", "2a", 0, 0, 0], ["Pd", "2c", 0, 0, 0.5], ["B", "4i", 0.3168, 0, 0.8021], ["F", "4i", 0.1593, 0, 0.7492], ["F", "4i", 0.3425, 0, 0.9896], ["F", "8j", 0.1251, 0.2732, 0.2681]], "relaxed_in": "r²SCAN", "starting_structure": "a calculated one from the Alexandria database"}, "values": {"refractive_index_at_long_wavelengths": 1.42, "electronic_permittivity": 2.01, "refractive_index_at_589_nm": 1.43, "refractive_index_at_589_nm_by_polarisation": {"at 26° from a": 1.42, "along b": 1.43, "at 34° from c": 1.43}, "birefringence_at_long_wavelengths": 0.014, "birefringence_at_589_nm": 0.014, "abbe_number": 88, "onset_of_direct_absorption_at_1_per_μm_eV": 5.09, "onset_above_band_gap_eV": 1.72, "onset_of_direct_absorption_at_10_per_μm_eV": 7.73, "direct_absorption_at_589_nm_per_μm": 0, "efficiency_of_an_ideal_solar_cell_0.5_μm_thick_by_direct_absorption_percent": 0.1}, "ground_state": {"method": "r²SCAN", "program": "dft", "energy_above_hull_meV_per_atom": 74, "magnetic_order": "ferromagnetic", "kind_of_order_is_decided_in_this_method": false}, "notes_on_the_results": {"notes": ["Every transition is moved up by 2.21 eV, which makes the least direct gap 3.40 eV, as in HSE06. The band gap in HSE06 is 3.37 eV, and without phonons nothing is absorbed between the two.", "The transition across r²SCAN's least direct gap, at the zone-boundary point k = (1, 0, −0.5), is forbidden or nearly so: its Kane energy 2|p|²/m is under 0.01 eV. No transition at that point up to 3.0 eV higher has a mean Kane energy of 1 eV.", "Direct absorption that is under 1 per μm, but can still matter in a thick piece, begins at the least direct gap of 3.40 eV.", "Some polarisation reaches 1 per μm at 3.69 eV, and each has done so by 6.73 eV. But they don't all reach it at once until 7.54 eV.", "Up to 10 eV, the mean ε₂, smoothed by 0.1 eV, has peaks of 0.33 at 7.8 eV and 0.55 at 8.9 eV.", "The shift exceeds the gap that it corrects, so the strength of the absorption near the edge is uncertain. Where that absorption is strong, the index is uncertain too, even at long wavelengths. In a magnet one shift for all transitions is crude, and those within an ion's own shell, which colour many such crystals, are missing.", "The remaining notes are on the crystal's structure and ground state.", "The crystal's relaxation began in space group P-3m1 with 12 atoms in the primitive cell, and didn't keep that symmetry.", "The magnetic order is undecided, since the lowest states are too close to rank with confidence.", "Without a U, the gap in r²SCAN of a compound with moments on an open d shell can be several times too narrow."]}, "run_times": {"this_property": ["HSE06 single point with band energies (12 atoms, 48 k-points, bands at 5 k-points, spin-polarised): 34 s on 16 vCPUs (AMD EPYC).", "r²SCAN single point with independent-particle optics (12 atoms, 240 k-points, 92 bands, k·p interpolation between the k-points, spin-polarised): 27 s on 16 vCPUs (AMD EPYC).", "r²SCAN single point with independent-particle optics (12 atoms, 240 k-points, 1 k-point for the optics, 21 empty bands, spin-polarised): 27 s on 16 vCPUs (AMD EPYC).", "Together these used 23 vCPU-minutes."]}}